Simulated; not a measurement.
{"formula": "Sc11Nb3O24", "space_group": "P1", "property": "point defect", "of": {"defect": "Fe on Sc's site", "site": ["Sc", "1a", 0.5347, 0.2833, 0.176]}, "method": {"name": "r²SCAN supercell at one k-point, searched from several starting structures in PBEsol, corrected for its size, and set against HSE06's band edges", "program": "VASP 6.6.1, with our DFT code for the band edges and the permittivity, and pydefect 0.10.1 for the correction", "known_error": "Twenty-nine levels of Ti to Cu, nearly all in tetrahedral semiconductors, were 0.2 eV from measured ones on average, but both in gaps of over 3.5 eV were 0.8 too high; formation energies were 0.5 eV off for Schottky and Frenkel pairs, nearly all in halides, and a like calculation of neutral oxygen vacancies was 0.8 eV off."}, "notes": ["The remaining notes are on the crystal's structure and ground state.", "In a wide-gap oxide of Ti, V, Nb, Ta, Mo or W, the gap in r²SCAN is typically 0 to 15% below the measured edge of absorption, by our tests."], "caution": "Some of these results are doubtful; see the notes after them.", "values": {"host_band_gap_eV": 4.8, "stable_charges": [3, 2, 1, 0, -1, -2], "further_charges_may_be_stable": true, "transition_levels": [{"charges": "+3/+2", "above_valence_band_eV": 0.51, "below_conduction_band_eV": 4.29}, {"charges": "+2/+1", "above_valence_band_eV": 1.1, "below_conduction_band_eV": 3.7}, {"charges": "+1/0", "above_valence_band_eV": 1.56, "below_conduction_band_eV": 3.24}, {"charges": "0/-1", "above_valence_band_eV": 3.53, "below_conduction_band_eV": 1.27}, {"charges": "-1/-2", "above_valence_band_eV": 4.2, "below_conduction_band_eV": 0.6}], "formation_energy_with_fermi_level_at_valence_band_top_eV": {"+3": -2.68, "+2": -2.17, "+1": -1.07, "0": 0.49, "-1": 4.02, "-2": 8.22, "-3": 13.17}, "formation_energy_with_fermi_level_in_mid_gap_eV": 0.49, "growth_for_these_energies": {"favours_the_defect": "most", "chemical_potentials_from_elements_at_0_K_eV": {"Fe": -0.65, "Sc": -6.08}, "in_equilibrium_with": ["the phases into which the crystal would decompose, in its place", "solid Sc₂O₃ from the Materials Project", "solid Fe₂O₃ from the Materials Project"]}, "unpaired_electrons": {"+3": null, "+2": 3, "+1": 4, "0": 5, "-1": 4, "-2": 3}, "capture_of_a_carrier": {"charge_before": 1, "captures": "electron", "zero_phonon_line_eV": 3.24, "relaxation_energy_eV": 1.27, "mean_phonon_energy_meV": 70, "huang_rhys_factor": 18.0, "classical_barrier_to_nonradiative_capture_eV": 0.77, "emission_peak_if_radiative_eV": 1.98, "emission_width_at_300_K_eV": 0.75}}, "structure": {"cell": {"a": 7.866, "b": 7.887, "c": 7.921, "alpha": 71.33, "beta": 72.25, "gamma": 72.31}, "sites": [["Sc", "1a", 0, 0, 0], ["Sc", "1a", 0.02, 0.7955, 0.6767], ["Sc", "1a", 0.1776, 0.3567, 0.8835], ["Sc", "1a", 0.2123, 0.1602, 0.5556], ["Sc", "1a", 0.3159, 0.971, 0.2177], ["Sc", "1a", 0.4994, 0.4954, 0.4864], ["Sc", "1a", 0.5347, 0.2833, 0.176], ["Sc", "1a", 0.6789, 0.8613, 0.3817], ["Sc", "1a", 0.7099, 0.6495, 0.0634], ["Sc", "1a", 0.8231, 0.4649, 0.7112], ["Sc", "1a", 0.8914, 0.1789, 0.3511], ["Nb", "1a", 0.0995, 0.5815, 0.2858], ["Nb", "1a", 0.3928, 0.6759, 0.8419], ["Nb", "1a", 0.6062, 0.0791, 0.7762], ["O", "1a", 0.0194, 0.2416, 0.7842], ["O", "1a", 0.0208, 0.3498, 0.4033], ["O", "1a", 0.0982, 0.1642, 0.1095], ["O", "1a", 0.1123, 0.9897, 0.4583], ["O", "1a", 0.1904, 0.8041, 0.1544], ["O", "1a", 0.2032, 0.8935, 0.7818], ["O", "1a", 0.2502, 0.5063, 0.0333], ["O", "1a", 0.2794, 0.5882, 0.6887], ["O", "1a", 0.3298, 0.4332, 0.3643], ["O", "1a", 0.3787, 0.2137, 0.6912], ["O", "1a", 0.4371, 0.0641, 0.3713], ["O", "1a", 0.4749, 0.1511, 0.0073], ["O", "1a", 0.52, 0.7443, 0.285], ["O", "1a", 0.5157, 0.8382, 0.8952], ["O", "1a", 0.588, 0.6626, 0.6169], ["O", "1a", 0.6056, 0.4887, 0.9466], ["O", "1a", 0.6918, 0.3027, 0.6441], ["O", "1a", 0.6911, 0.4024, 0.2686], ["O", "1a", 0.742, 0.9841, 0.5552], ["O", "1a", 0.7774, 0.0793, 0.1919], ["O", "1a", 0.8303, 0.9384, 0.8685], ["O", "1a", 0.8809, 0.7072, 0.1903], ["O", "1a", 0.9333, 0.5636, 0.8676], ["O", "1a", 0.9698, 0.6586, 0.5079]], "relaxed_in": "r²SCAN", "starting_structure": "a calculated one from the Materials Project"}, "ground_state": {"method": "r²SCAN", "program": "our DFT code", "energy_above_hull_meV_per_atom": 8, "magnetic_order": "none"}, "notes_on_the_results": {"notes": ["Charges from +3 to −3 were calculated, in a supercell of 114 atoms whose images lie 9.3 Å apart. There, at one mean-value k-point, away from Γ, VASP relaxed 42 defect structures with PBEsol, and then, with r²SCAN, the best at each charge that the defect held. A relaxation stops, often at its first step in the second functional, once it is predicted to gain under 4 meV more in the first or 8 meV in the second, and that gain is counted. One that runs out of steps may have up to 50 meV left. The size correction (after Kumagai and Oba) uses a static permittivity of 25 to 35 by axis. Of three sites it is on the one that is lowest at a charge of −1, by 0.12 and 0.21 eV in PBEsol. Its other charges were started only there, and on another site its levels may differ. Of the eleven sites that Sc has, only three were calculated.", "Aligned by the mean electrostatic potential, HSE06's valence-band top lies 0.67 eV below r²SCAN's, and its conduction-band bottom 0.46 eV above r²SCAN's, whose gap is 3.67 eV with the supercell's settings. Unless it is said below, a deep level stays put while those edges move, so its depth changes by that edge's shift.", "At a charge of −1, with four unpaired electrons and 91% of the atoms' spin on one Fe, it has 5 O at 1.98 to 2.12 Å, where Sc had 6 O at 2.07 to 2.17 Å (of which 1 O is now 2.74 Å away), and lies 0.3 Å off the site. At a charge of −2, with three unpaired electrons and 76% of the atoms' spin on one Fe, it has 6 O at 1.95 to 2.34 Å, where Sc had 6 O at 2.07 to 2.17 Å. At a charge of 0, with five unpaired electrons and 85% of the atoms' spin on one Fe, it has 6 O at 1.97 to 2.22 Å, where Sc had 6 O at 2.07 to 2.17 Å. At a charge of +1, with four unpaired electrons and 87% of the atoms' spin on one Fe, it has 5 O at 1.83 to 1.93 Å, where Sc had 6 O at 2.07 to 2.17 Å (of which 1 O is now 2.81 Å away), and lies 0.3 Å off the site. At a charge of +2, with three unpaired electrons and 90% of the atoms' spin on one Fe, it has 6 O at 1.84 to 1.95 Å, where Sc had 6 O at 2.07 to 2.17 Å.", "These energies put the crystal 8 meV per atom above its competing phases of other formulas, which is within the functional's error, so it is taken as level with them, which narrows the chemical potentials' range or fixes them.", "At a charge of +1 the defect can capture an electron from the conduction-band bottom, which frees 3.24 eV. The atoms then move, by 3.9 amu^½ Å in mass-weighted distance, and give 1.27 eV to phonons, so the emission peaks at 1.98 eV. Of that relaxation, 0.29 eV is the correction for the cell's size, mostly for the ions' polarisation beyond it. The motion and its forces are only those within the cell. By the forces that set off that motion, the phonons' mean energy is 70 meV, and so the Huang–Rhys factor is 18. That makes the band 0.70 eV wide at half its height in the cold, and 0.75 eV at 300 K. The two states' parabolas cross 0.77 eV up, which is the classical barrier to capture without light. Any error in HSE06's gap passes into these energies. Stiff modes rule the phonons' mean energy, so the Huang–Rhys factor is a lower bound. This isn't the light of a transition within Fe's own d or f shells, which wasn't calculated. The electron is taken from its band's edge, though by this method it first traps itself in this crystal, by 0.76 eV, which would lower the zero-phonon line by as much. In our tests in GaN, this method's emission peaks were 0.15 to 0.9 eV too low.", "Where Fe has a partly filled d or f shell, its levels are less sure, since r²SCAN misplaces such a shell. The spin isn't settled, since with two unpaired electrons the charge of +3 lies only about 0.02 eV higher than with four.", "O₂ is taken as no richer than at 1000 K and 1 bar, and all else is at 0 K. With the Fermi level less than 1.08 eV above the valence-band top, or less than 0.78 eV below the conduction-band bottom, its energy is below zero, so it would form until it had pushed the Fermi level back.", "At a charge of −3, where it isn't stable, the last carriers may be the band's own, which only so small a cell holds near the defect. The level (+3/+2) lies inside r²SCAN's own valence band, and would leave the gap if it moved with that edge to HSE06's. By this method, the last hole at a charge of +3 is bound hardly more deeply, if at all, than one that traps itself in the perfect crystal, which gains 0.62 eV with its self-interaction avoided. So it may belong or pass to the host, and that charge may not be stable. By this method, the last electron at a charge of −2 is bound hardly more deeply, if at all, than one that traps itself in the perfect crystal, which gains 0.76 eV with its self-interaction avoided. So it may belong or pass to the host, and that charge may not be stable. Its structure at a charge of +3 isn't described here, and may differ by bonds that are broken or made. No charge more positive than +3 was calculated, though it may reach one, so a level may be missing, and the formation energy too high. Only the nearest neighbours are listed, so longer bonds may be left out. In such a compound of Nb, HSE06's gap may be too wide as well as too narrow, and the levels' depths err with it. The edges' error also passes into the formation energies of charged states, and of those with a shallow or localised carrier."]}, "run_times": {"this_property": ["Our DFT code, r²SCAN single point (38 atoms, 3×3×3 k-mesh): 71 s on 4 vCPUs (AMD EPYC).", "Our DFT code, HSE06 single point with band energies (38 atoms, 12 k-points, bands at 3 k-points): 5.1 min on 16 vCPUs (Intel Xeon).", "Our DFT code, r²SCAN single point with band energies (38 atoms, 60 k-points, bands at 4 k-points): 29 s on 16 vCPUs (AMD EPYC).", "Our DFT code, r²SCAN DFPT Γ-point phonons, permittivity and Born charges with their ground state (38 atoms, 3×3×3 k-mesh, further k-points of its own for the field's response): 4.9 min on 16 vCPUs (AMD EPYC).", "pydefect, finite-size charge corrections, 47 runs: 2 to 4 s each on 4 vCPUs, summing to 2.1 min.", "Its runs, timed or not, include those on the perfect crystal, and any on an element, but not those behind its hull of competing phases."]}}